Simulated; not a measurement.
{"molecule": "Fe(C4H6)(CO)", "what": "How (butadiene)(carbonyl)iron ionises, takes up an electron and breaks into ions, in the gas", "formula": "C5H6FeO", "ligands": {"C4H6": "butadiene", "CO": "carbonyl"}, "about": "Each species is calculated as one molecule in vacuum, in its lowest form found. Molecules are chosen to fill series, and some have never been made.", "series": ["The ions of M(C4H6)(CO), in the gas", "The ions of Fe(CO)L (L neutral), in the gas", "The ions of Fe(C4H6)(CO)ₙ, in the gas", "Ions by the loss of C4H6 from M(C4H6)(CO), in the gas", "Ions by the loss of L from Fe(CO)L (L neutral), in the gas", "Ions by the loss of C4H6 from Fe(C4H6)(CO)ₙ, in the gas", "Ions by the loss of CO from M(C4H6)(CO), in the gas", "Ions by the loss of CO from Fe(CO)L (L neutral), in the gas", "Ions by the loss of CO from Fe(C4H6)(CO)ₙ, in the gas"], "method": {"program": "PySCF 2.15.1, with density fitting. Our own code converges most of its orbitals, by direct minimisation, moves the atoms, and does some of its sums in a faster order.", "structures": "Relaxed in ωB97X-D3(BJ) and def2-TZVP (def2-SVP on C and H past 12 atoms), with core potentials beyond Kr, and with diffuse s and p functions for an anion. Differences of its forces gave the harmonic vibrations. Hirshfeld's charges and spins rest on spherical, spin-restricted Hartree–Fock atoms in their ground configurations, with fractional fillings.", "search": "A neutral's shapes, conformers and spins were searched with the learned potential OrbMol-v2, and then with DFT. Each ion was relaxed in its likely spins, first in def2-SVP, from the neutral's structure, from forms that the potential proposed and, with up to 8 atoms, from stretched and bent ones. It's the lowest form that any start reached, even if its bonds changed. Other isomers weren't searched for, and may lie lower.", "energies": "Differences of single points on those structures, with all electrons and scalar relativity (X2C), in x2c-TZVPPall with diffuse s, p and d functions (on H, x2c-TZVPall with a diffuse s). Each electronic state is the lowest found in ωB97X-D3(BJ), and the other methods start from it. Open shells are unrestricted, and so is a singlet where that was found to lower it. The main method is ωB97M-V, whose VV10 term is added after convergence, and B2GP-PLYP is a double hybrid. Each species has the spin that is lowest in ωB97M-V, unless all three other functionals put another lower. PBE0, and r²SCAN more so, tend to spread a hole or an extra electron too widely, which makes such ions too stable. An anion counts only if it holds its electron, in ωB97M-V and at its own structure, since the energy of one that doesn't depends on the basis.", "CCSD(T)": "On BHandHLYP's determinant of the same state, in x2c-QZVPPall with diffuse s to f functions (on H, x2c-TZVPPall with diffuse s and p). The empty orbitals are cut to the natural ones with fillings over about 10⁻⁴, and MP2 adds the rest. The valence is correlated, with the outer core of groups 1 to 12 and the filled d shell of groups 13 and 14. It isn't extrapolated to a complete basis.", "shared_terms": "Every method's value includes the same spin–orbit shift, from two-component X2C with Boettger's screening, in a split-valence basis, with 30% exact and 70% non-collinear Slater exchange, whose spin part is scaled where a transition metal's spin would otherwise change. In tests that scaling itself lowered a state by up to 0.14 eV (2% of an ionisation energy), and which states had it isn't recorded. The shift can also miss much of a degenerate level's lowering, which matters most in small radicals of heavy metals. Adiabatic values and thresholds are for 0 K, with the same unscaled zero-point energies. Vertical ones have none. An affinity is positive where the anion lies below the neutral.", "neutrals_whose_search_was_refined_in_PBE0-D3(BJ)_in_dft": ["1,3-C4H6", "Fe(C4H6)", "CO"]}, "checks_against_measurements": ["On 24 measured vertical ionisation energies of transition metals' compounds (d⁰ and d¹⁰ halides and oxides, metallocenes and two carbonyls), ωB97M-V is off by a mean of 0.22 eV (2.3%), which passes the limit of 5% that was set beforehand, as do its trends. It had no case like this one, so this counts as unchecked.", "On 23 measured adiabatic ionisation energies of transition metals' compounds (small oxides, carbonyls, Cp compounds and three monofluorides), ωB97M-V is off by a mean of 0.22 eV (2.9%), which passes the limit of 5% that was set beforehand, as do its trends. It had no case like this one, so this counts as unchecked.", "On 36 measured adiabatic electron affinities of transition metals' compounds (mostly oxides and carbonyls, with only two halides), ωB97M-V is off by a mean of 0.20 eV (9.8%), which passes the limit of 12% that was set beforehand, as do its trends. It had no case like this one, so this counts as unchecked.", "On 14 measured vertical detachment energies (two thirds of them of metal halides' closed-shell anions), ωB97M-V is off by a mean of 0.13 eV (2.7%), but that is too few to judge. It gave no value for 1 more. Its mean signed error is -2.0%, and its largest is 0.22 eV. Its differences between related molecules are 17% off, and 5 of the 5 that are clearly not zero have the right sign. The other methods' mean errors are PBE0-D3(BJ) 11.1% on 14, r²SCAN-D4 15.0% on 14, B2GP-PLYP-D3(BJ) 5.4% on 14, CCSD(T) 1.2% on 14.", "On 16 measured thresholds of dissociative ionisation (of halomethanes, three hydrides and three carbonyls), ωB97M-V is off by a mean of 0.25 eV (2.1%), which passes the limit of 3% that was set beforehand, as do its trends. It had no case like this one, so this counts as unchecked.", "Vertical affinities and the other thresholds have no check of their own."], "check_of_the_search": "120 of these molecules, of up to 25 atoms, were drawn at random and calculated again from other starts, with twice the search. Of 63 main-group ones, 59 kept their ionisation energies and adiabatic affinity within 0.05 eV (about 0.5% of an ionisation energy), and in 1 a value changed by over 0.2 eV or only one search found the ion. Of 57 with a transition metal, 54 kept their ionisation energies and adiabatic affinity within 0.05 eV (about 0.5% of an ionisation energy), and in none a value changed by over 0.2 eV or only one search found the ion.", "check_in_a_second_code": "Psi4 1.11 repeated ωB97M-V's single points for 56 small molecules drawn at random, from its own first guess and with no search for the electronic state. Of 99 adiabatic ionisation energies and affinities, 88 agree within 0.02 eV (about 0.2% of an ionisation energy, or 1% of an affinity), and 9 differ by over 0.1 eV. In 8 of those Psi4's total energies are the higher, as they would be if it stopped in a higher state. The median difference is 0.3 meV. ", "doubts": ["Some of these results are doubtful; see the notes after them."], "ionisation": {"vertical_ionisation_energy": {"eV": {"ωB97M-V": 7.0, "PBE0-D3(BJ)": 7.09, "r²SCAN-D4": 7.33, "B2GP-PLYP-D3(BJ)": 7.39, "CCSD(T)": 7.19}, "agreement": "They agree on its sign, and span 0.39 eV (6% of ωB97M-V's).", "of_which_eV": {"spin–orbit": 0.0}}, "adiabatic_ionisation_energy": {"eV": {"ωB97M-V": 6.39, "PBE0-D3(BJ)": 6.56, "r²SCAN-D4": 6.93, "B2GP-PLYP-D3(BJ)": 6.57, "CCSD(T)": 6.76}, "agreement": "They agree on its sign, and span 0.54 eV (8% of ωB97M-V's).", "of_which_eV": {"zero-point": -0.01, "spin–orbit": 0.0}}, "the_ion's_relaxation_from_the_neutral's_structure_in_ωB97M-V_eV": -0.59, "the_orbital_that_is_emptied_in_ωB97M-V": {"percent_on": {"Fe 3d": 80, "C 2p": 12, "O 2p": 6}, "rms_radius_Å": 1.2, "without_that_electron_it_is_a": "quartet"}}, "attachment": {"vertical_electron_affinity": {"eV": {"ωB97M-V": 0.29, "PBE0-D3(BJ)": 0.45, "r²SCAN-D4": 0.52, "B2GP-PLYP-D3(BJ)": -0.23, "CCSD(T)": 0.48}, "agreement": "They disagree on its sign, and span 0.75 eV (259% of ωB97M-V's).", "of_which_eV": {"spin–orbit": 0.0}}, "adiabatic_electron_affinity": {"eV": {"ωB97M-V": 0.77, "PBE0-D3(BJ)": 0.89, "r²SCAN-D4": 0.97, "B2GP-PLYP-D3(BJ)": 0.13, "CCSD(T)": 0.86}, "agreement": "They agree on its sign, and span 0.84 eV (109% of ωB97M-V's).", "of_which_eV": {"zero-point": 0.08, "spin–orbit": 0.0}}, "anion's_vertical_detachment_energy": {"eV": {"ωB97M-V": 1.52, "PBE0-D3(BJ)": 1.63, "r²SCAN-D4": 1.65, "B2GP-PLYP-D3(BJ)": 1.58, "CCSD(T)": 1.66}, "agreement": "They agree on its sign, and span 0.14 eV (9% of ωB97M-V's).", "of_which_eV": {"spin–orbit": 0.0}}, "the_ion's_relaxation_from_the_neutral's_structure_in_ωB97M-V_eV": -0.4, "the_extra_electron's_orbital_in_the_relaxed_anion_in_ωB97M-V": {"percent_on": {"C 2p": 65, "Fe 4s": 16, "Fe 3d": 9, "beyond the free atoms' filled and partly filled shells": 5}, "rms_radius_Å": 2.1, "without_that_electron_it_is_a": "triplet"}}, "breaking": {"a_threshold_is": "The least energy that an electron has to bring, for two parts at rest in their lowest forms. An ion can appear later than that, since no barrier or rate of breaking is calculated, and attachment happens only at the molecule's resonances, which aren't calculated either. A negative threshold means that the step gives out energy. To break a bond into neutrals or an ion pair, an electron usually has to excite the molecule first, which can take several eV more than the energy given. Only the breaks that are listed were calculated, and another, such as one within a ligand or the loss of H2 or HX, may need less.", "breaks": [{"parts": [{"species": "Fe(CO)", "name": "carbonyliron", "spins": {"Fe(CO)": "quintet", "Fe(CO)⁺": "quartet", "Fe(CO)⁻": "quartet"}, "in_ωB97M-V_eV": {"adiabatic ionisation energy": 6.3, "adiabatic electron affinity": 0.97}}, {"species": "1,3-C4H6", "name": "1,3-butadiene", "spins": {"1,3-C4H6": "singlet", "1,3-C4H6⁺": "doublet"}, "in_ωB97M-V_eV": {"adiabatic ionisation energy": 8.76}, "notes": ["No form of 1,3-C4H6⁻ was found that holds its electron and lies less than 1 eV above 1,3-C4H6, in ωB97X-D3(BJ) and without zero-point energy."]}], "thresholds": [{"bond dissociation energy at 0 K": "Fe(C4H6)(CO) → Fe(CO) + 1,3-C4H6", "eV": {"ωB97M-V": 2.33, "PBE0-D3(BJ)": 2.27, "r²SCAN-D4": 2.62, "B2GP-PLYP-D3(BJ)": 2.28, "CCSD(T)": 2.62}, "agreement": "They agree on its sign, and span 0.35 eV (15% of ωB97M-V's).", "of_which_eV": {"zero-point": -0.08, "spin–orbit": 0.0}}, {"dissociative ionisation": "e⁻ + Fe(C4H6)(CO) → Fe(CO)⁺ + 1,3-C4H6 + 2 e⁻", "eV": {"ωB97M-V": 8.63, "PBE0-D3(BJ)": 8.98, "r²SCAN-D4": 9.68, "B2GP-PLYP-D3(BJ)": 8.88, "CCSD(T)": 9.32}, "agreement": "They agree on its sign, and span 1.05 eV (12% of ωB97M-V's).", "of_which_eV": {"zero-point": -0.06, "spin–orbit": 0.0}, "dissociation_energy_of_Fe(C4H6)(CO)⁺_into_these_in_ωB97M-V_eV": 2.24}, {"dissociative ionisation": "e⁻ + Fe(C4H6)(CO) → Fe(CO) + 1,3-C4H6⁺ + 2 e⁻", "eV": {"ωB97M-V": 11.09, "PBE0-D3(BJ)": 10.95, "r²SCAN-D4": 11.24, "B2GP-PLYP-D3(BJ)": 11.08, "CCSD(T)": 11.65}, "agreement": "They agree on its sign, and span 0.70 eV (6% of ωB97M-V's).", "of_which_eV": {"zero-point": -0.1, "spin–orbit": 0.0}, "dissociation_energy_of_Fe(C4H6)(CO)⁺_into_these_in_ωB97M-V_eV": 4.7}, {"dissociative attachment": "e⁻ + Fe(C4H6)(CO) → Fe(CO)⁻ + 1,3-C4H6", "eV": {"ωB97M-V": 1.36, "PBE0-D3(BJ)": 1.43, "r²SCAN-D4": 1.73, "B2GP-PLYP-D3(BJ)": 1.55, "CCSD(T)": 1.42}, "agreement": "They agree on its sign, and span 0.37 eV (27% of ωB97M-V's).", "of_which_eV": {"zero-point": -0.09, "spin–orbit": 0.0}, "dissociation_energy_of_Fe(C4H6)(CO)⁻_into_these_in_ωB97M-V_eV": 2.13}, {"ion pair": "e⁻ + Fe(C4H6)(CO) → Fe(CO)⁻ + 1,3-C4H6⁺ + e⁻", "eV": {"ωB97M-V": 10.12, "PBE0-D3(BJ)": 10.11, "r²SCAN-D4": 10.35, "B2GP-PLYP-D3(BJ)": 10.36, "CCSD(T)": 10.45}, "agreement": "They agree on its sign, and span 0.34 eV (3% of ωB97M-V's).", "of_which_eV": {"zero-point": -0.1, "spin–orbit": 0.0}}]}, {"parts": [{"species": "Fe(C4H6)", "name": "(butadiene)iron", "spins": {"Fe(C4H6)": "quintet", "Fe(C4H6)⁺": "quartet", "Fe(C4H6)⁻": "quartet"}, "in_ωB97M-V_eV": {"adiabatic ionisation energy": 6.25, "adiabatic electron affinity": 0.61}}, {"species": "CO", "name": "carbon monoxide", "spins": {"CO": "singlet", "CO⁺": "doublet"}, "in_ωB97M-V_eV": {"adiabatic ionisation energy": 14.21}, "notes": ["No form of CO⁻ was found that holds its electron and lies less than 1 eV above CO, in ωB97X-D3(BJ) and without zero-point energy."]}], "thresholds": [{"bond dissociation energy at 0 K": "Fe(C4H6)(CO) → Fe(C4H6) + CO", "eV": {"ωB97M-V": 1.49, "PBE0-D3(BJ)": 1.65, "r²SCAN-D4": 2.19, "B2GP-PLYP-D3(BJ)": 1.96, "CCSD(T)": 1.78}, "agreement": "They agree on its sign, and span 0.70 eV (47% of ωB97M-V's).", "of_which_eV": {"zero-point": -0.13, "spin–orbit": 0.0}}, {"dissociative ionisation": "e⁻ + Fe(C4H6)(CO) → Fe(C4H6)⁺ + CO + 2 e⁻", "eV": {"ωB97M-V": 7.74, "PBE0-D3(BJ)": 8.14, "r²SCAN-D4": 8.8, "B2GP-PLYP-D3(BJ)": 8.36, "CCSD(T)": 8.34}, "agreement": "They agree on its sign, and span 1.06 eV (14% of ωB97M-V's).", "of_which_eV": {"zero-point": -0.1, "spin–orbit": 0.0}, "dissociation_energy_of_Fe(C4H6)(CO)⁺_into_these_in_ωB97M-V_eV": 1.35}, {"dissociative ionisation": "e⁻ + Fe(C4H6)(CO) → Fe(C4H6) + CO⁺ + 2 e⁻", "eV": {"ωB97M-V": 15.7, "PBE0-D3(BJ)": 15.63, "r²SCAN-D4": 16.03, "B2GP-PLYP-D3(BJ)": 15.98, "CCSD(T)": 15.78}, "agreement": "They agree on its sign, and span 0.40 eV (3% of ωB97M-V's).", "of_which_eV": {"zero-point": -0.12, "spin–orbit": 0.0}, "dissociation_energy_of_Fe(C4H6)(CO)⁺_into_these_in_ωB97M-V_eV": 9.31}, {"dissociative attachment": "e⁻ + Fe(C4H6)(CO) → Fe(C4H6)⁻ + CO", "eV": {"ωB97M-V": 0.88, "PBE0-D3(BJ)": 1.17, "r²SCAN-D4": 1.66, "B2GP-PLYP-D3(BJ)": 1.53, "CCSD(T)": 1.27}, "agreement": "They agree on its sign, and span 0.78 eV (89% of ωB97M-V's).", "of_which_eV": {"zero-point": -0.18, "spin–orbit": 0.0}, "dissociation_energy_of_Fe(C4H6)(CO)⁻_into_these_in_ωB97M-V_eV": 1.66}, {"ion pair": "e⁻ + Fe(C4H6)(CO) → Fe(C4H6)⁻ + CO⁺ + e⁻", "eV": {"ωB97M-V": 15.1, "PBE0-D3(BJ)": 15.15, "r²SCAN-D4": 15.49, "B2GP-PLYP-D3(BJ)": 15.55, "CCSD(T)": 15.26}, "agreement": "They agree on its sign, and span 0.45 eV (3% of ωB97M-V's).", "of_which_eV": {"zero-point": -0.18, "spin–orbit": 0.0}}]}], "notes": ["In ωB97M-V the lowest dissociative ionisation here is e⁻ + Fe(C4H6)(CO) → Fe(C4H6)⁺ + CO + 2 e⁻, at 7.74 eV. It's the lowest in the other methods too.", "In ωB97M-V the lowest dissociative attachment here is e⁻ + Fe(C4H6)(CO) → Fe(C4H6)⁻ + CO, at 0.88 eV. It's the lowest in the other methods too."]}, "structures": [{"species": "Fe(C4H6)(CO)", "spin": "triplet", "⟨S²⟩_in_ωB97M-V": 2.2, "spins_relaxed": ["singlet", "triplet"], "starts_relaxed": {"by the learned potential": 50, "by DFT": 2}, "in_ωB97X-D3(BJ)": {"parts": [{"part": "Fe", "count": 1, "Hirshfeld_charge_e": 0.18, "Hirshfeld_spin": 2.27}, {"part": "C4H6", "count": 1, "distances_Å": {"Fe–C": [2.065, 2.065, 2.101, 2.101]}, "Hirshfeld_charge_e": -0.12, "Hirshfeld_spin": -0.22}, {"part": "CO", "count": 1, "distances_Å": {"Fe–C": 1.805}, "Hirshfeld_charge_e": -0.05, "Hirshfeld_spin": -0.05}], "angles_degrees": {"C–Fe–C4H6": [145]}, "zero_point_energy_eV": 2.601, "atoms_Å": "Fe 0.000 0.000 0.000; C 0.401 -0.852 -1.878; C 1.596 -0.625 -1.151; C 1.908 0.608 -0.502; C 1.058 1.741 -0.513; H 0.179 -1.868 -2.214; H -0.037 -0.063 -2.501; H 2.203 -1.492 -0.865; H 2.728 0.580 0.225; H 1.308 2.588 0.130; H 0.488 2.008 -1.412; C -1.760 0.303 0.266; O -2.878 0.529 0.370"}}, {"species": "Fe(C4H6)(CO)⁺", "spin": "quartet", "⟨S²⟩_in_ωB97M-V": 3.81, "spins_relaxed": ["doublet", "quartet", "sextet"], "starts_relaxed": {"by the learned potential": 60, "by DFT": 7}, "in_ωB97X-D3(BJ)": {"parts": [{"part": "Fe", "count": 1, "Hirshfeld_charge_e": 0.37, "Hirshfeld_spin": 2.95}, {"part": "C4H6", "count": 1, "distances_Å": {"Fe–C": [2.184, 2.189, 2.244, 2.27]}, "Hirshfeld_charge_e": 0.44, "Hirshfeld_spin": 0.04}, {"part": "CO", "count": 1, "distances_Å": {"Fe–C": 1.956}, "Hirshfeld_charge_e": 0.19, "Hirshfeld_spin": 0.01}], "angles_degrees": {"C–Fe–C4H6": [151]}, "zero_point_energy_eV": 2.588, "atoms_Å": "Fe 0.000 0.000 0.000; C 0.987 -0.785 -1.784; C 1.950 -0.539 -0.836; C 2.124 0.717 -0.099; C 1.332 1.825 -0.223; H 0.877 -1.784 -2.212; H 0.469 0.025 -2.323; H 2.552 -1.383 -0.481; H 2.841 0.684 0.729; H 1.462 2.682 0.443; H 0.681 1.994 -1.095; C -1.664 0.633 0.809; O -2.609 1.020 1.280"}}, {"species": "Fe(C4H6)(CO)⁻", "spin": "quartet", "⟨S²⟩_in_ωB97M-V": 3.9, "spins_relaxed": ["doublet", "quartet"], "electronic_energies_of_other_low_spins_over_this_one_eV": {"doublet": {"ωB97M-V": 0.36, "PBE0-D3(BJ)": 0.42, "r²SCAN-D4": 0.15, "B2GP-PLYP-D3(BJ)": 0.21, "note": "This is a mixture of spins (⟨S²⟩ is 0.97 in ωB97M-V), so the pure doublet's gap may differ much."}}, "starts_relaxed": {"by the learned potential": 40, "by DFT": 4}, "in_ωB97X-D3(BJ)": {"parts": [{"part": "Fe", "count": 1, "Hirshfeld_charge_e": 0.03, "Hirshfeld_spin": 3.02}, {"part": "C4H6", "count": 1, "distances_Å": {"Fe–C": [2.135, 2.135, 2.189, 2.19]}, "Hirshfeld_charge_e": -0.72, "Hirshfeld_spin": 0.18}, {"part": "CO", "count": 1, "distances_Å": {"Fe–C": 1.792}, "Hirshfeld_charge_e": -0.31, "Hirshfeld_spin": -0.19}], "angles_degrees": {"C–Fe–C4H6": [125]}, "zero_point_energy_eV": 2.519, "atoms_Å": "Fe 0.000 0.000 0.000; C 2.085 0.220 0.402; C 1.689 1.304 -0.491; C 0.970 1.045 -1.662; C 0.593 -0.317 -2.027; H 2.554 0.528 1.347; H 2.587 -0.649 -0.050; H 1.785 2.347 -0.162; H 0.533 1.897 -2.200; H -0.059 -0.411 -2.906; H 1.384 -1.082 -2.008; C -1.335 1.036 0.596; O -2.174 1.772 0.956"}}], "notes_on_the_results": {"doubts": ["ωB97M-V is 0.69 eV from CCSD(T) for e⁻ + Fe(C4H6)(CO) → Fe(CO)⁺ + 1,3-C4H6 + 2 e⁻ (and over 0.35 eV for the adiabatic ionisation energy and 3 more thresholds), so the main value is unsure.", "CCSD(T) is unsure, since its triples move it by 0.94 eV for e⁻ + Fe(C4H6)(CO) → Fe(CO)⁺ + 1,3-C4H6 + 2 e⁻ (and over 0.6 eV for 7 more thresholds).", "The double hybrid lies 0.64 eV outside the other functionals' range for the adiabatic electron affinity. Either side may be wrong, as where one determinant describes a species badly.", "In ωB97M-V, Fe(C4H6)(CO) is a mixture of spins (⟨S²⟩ is 2.20, against 2.00 for a pure triplet), and no energy is corrected for that.", "In the reference determinant of CCSD(T), Fe(C4H6)(CO)⁻ is a mixture of spins (⟨S²⟩ is 4.23, against 3.75 for a pure quartet), which makes CCSD(T) and B2GP-PLYP-D3(BJ) less sure.", "The methods disagree on the spin of Fe(CO): the triplet is lower in ωB97M-V, by up to 0.18 eV. The relaxed Fe(CO) is taken as the quintet in every method.", "The methods disagree on the spin of Fe(CO): in CCSD(T) the triplet, at the anion's structure, is 0.06 eV below the relaxed quintet that is given, in electronic energy.", "In ωB97M-V, Fe(CO)⁻ is a mixture of spins (⟨S²⟩ is 4.17, against 3.75 for a pure quartet), and no energy is corrected for that.", "In the reference determinant of B2GP-PLYP-D3(BJ), Fe(C4H6)⁺ is a mixture of spins (⟨S²⟩ is 4.23, against 3.75 for a pure quartet), which makes B2GP-PLYP-D3(BJ) less sure.", "The methods disagree on the spin of Fe(C4H6)⁻: the sextet is lower in B2GP-PLYP-D3(BJ), by up to 0.07 eV. The relaxed Fe(C4H6)⁻ is taken as the quartet in every method.", "In ωB97M-V, Fe(C4H6)⁻ is a mixture of spins (⟨S²⟩ is 4.26, against 3.75 for a pure quartet), and no energy is corrected for that.", "In the reference determinant of B2GP-PLYP-D3(BJ), Fe(C4H6)(CO)⁺ at the neutral's structure is a mixture of spins (⟨S²⟩ is 4.19, against 3.75 for a pure quartet), which makes B2GP-PLYP-D3(BJ) less sure.", "In the reference determinant of B2GP-PLYP-D3(BJ), Fe(C4H6)(CO)⁻ at the neutral's structure is a mixture of spins (⟨S²⟩ is 4.50, against 3.75 for a pure quartet), which makes B2GP-PLYP-D3(BJ) less sure.", "In ωB97M-V, Fe(C4H6)(CO) at the anion's structure is a mixture of spins (⟨S²⟩ is 2.57, against 2.00 for a pure triplet), and no energy is corrected for that."]}, "run_times": ["search over shapes, conformers and spins, with the learned potential OrbMol-v2, 2 runs (3 to 13 atoms): 19 to 58 s each on 4 vCPUs (AMD EPYC).", "ωB97X-D3(BJ) relaxations of a neutral species, with its vibrations, and its single points in four functionals and with spin–orbit coupling, and its ions at that structure, its Hartree–Fock orbitals and its dipole in small fields, in PySCF (13 atoms): 1,280 s on 8 vCPUs (AMD EPYC).", "CCSD(T) in a quadruple-zeta basis, in PySCF, 6 runs (13 atoms): 2,935 to 7,944 s each on 32 vCPUs (AMD EPYC, Intel Xeon).", "search over the ions' shapes, conformers and spins, with the learned potential OrbMol-v2, 4 runs (3 to 13 atoms): 19 to 75 s each on 4 vCPUs (AMD EPYC, Intel Xeon).", "ωB97X-D3(BJ) relaxations of a cation, with its vibrations, and its single points in four functionals and with spin–orbit coupling, in PySCF (13 atoms): 1,198 s on 8 vCPUs (AMD EPYC).", "ωB97X-D3(BJ) relaxations of an anion, with its vibrations, and its single points in four functionals and with spin–orbit coupling, in PySCF (13 atoms): 1,972 s on 8 vCPUs (AMD EPYC).", "ωB97X-D3(BJ) relaxations of a neutral species, with its vibrations, and its single points in four functionals and with spin–orbit coupling, and its ions at that structure, its Hartree–Fock orbitals and its dipole in small fields, in PySCF, 4 runs (2 to 11 atoms): 21 to 1,850 s each on 4 vCPUs (AMD EPYC).", "CCSD(T) in a quadruple-zeta basis, in PySCF, 5 runs (3 to 10 atoms): 155 to 421 s each on 8 vCPUs (AMD EPYC).", "ωB97X-D3(BJ) relaxations of a cation, with its vibrations, and its single points in four functionals and with spin–orbit coupling, in PySCF, 4 runs (2 to 11 atoms): 26 to 1,868 s each on 4 vCPUs (AMD EPYC, Intel Xeon).", "ωB97X-D3(BJ) relaxations of an anion, with its vibrations, and its single points in four functionals and with spin–orbit coupling, in PySCF, 2 runs (3 to 11 atoms): 541 to 3,221 s each on 4 vCPUs (AMD EPYC).", "ωB97X-D3(BJ) relaxations of an anion, in PySCF, 2 runs (2 to 10 atoms): 14 to 63 s each on 4 vCPUs (AMD EPYC).", "CCSD(T) in a quadruple-zeta basis, in PySCF, 6 runs (11 atoms): 1,023 to 1,854 s each on 16 vCPUs (AMD EPYC, Intel Xeon).", "CCSD(T) in a quadruple-zeta basis, in PySCF, 2 runs (2 atoms): 7 to 11 s each on 4 vCPUs (AMD EPYC)."]}